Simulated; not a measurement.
{"series": "O on C's site in different crystals", "what_changes": "the host, in order of its band gap", "about": "These values are gathered from the members' own records, and the series may have further members that aren't given here. A pair of members is compared in the methods that have both. The methods disagree on it if two put it in opposite orders, each by more than any stated margin, and it's otherwise too close to tell if one is within that margin. Signs are counted likewise. A percentage is null where the mean size is within the margin. Agreement between methods doesn't show that they're right.", "quantities": [{"quantity": "the donor level, at which it stops being positive, in eV below the conduction-band bottom", "methods_and_checks": ["Each member is one guest atom in a supercell at one k-point, corrected for the cell's size, and usually by a larger cell in r²SCAN, which in narrow gaps has four. With VASP its structures were searched for in PBEsol and relaxed in r²SCAN, with rVV10 where that is named. The hybrids HSE06 and DD-RSH-CAM, in our DFT code, start mainly from those and from each other's, and r²SCAN's levels are set against HSE06's band edges, so the three aren't independent. Spin–orbit coupling is left out. Where an element has several sites, members may be on different ones. A value that isn't settled is left out, and the members' own records have further doubts. On 104 measured levels r²SCAN was 14% of the gap off on average, which passed our mark. It missed on 3d metals on a site and in Ge. On 105 measured levels HSE06 was 13% of the gap off on average, which passed our mark. It missed on 3d metals on a site, on interstitials and in Ge. On 98 measured levels DD-RSH-CAM was 16% of the gap off on average, which passed our mark. It missed on 3d metals on a site, on interstitials, in Ge, on single acceptors, on interstitial hydrogen and on 3d metals. The tests of the method as it's run here weren't blind: the calculation, and our rules for which values count, were refined after results on those cases had been seen, though nothing was fitted to them. In earlier blind tests against measurement, all three passed our mark on hydrogen and missed it on single donors, and r²SCAN passed it on 3d metals and missed it on single acceptors. A level in the gap is never negative, so the tally of signs says nothing here."], "members": [{"member": "SiC (F-43m)", "note": "A spread carrier makes it less sure in HSE06. It isn't settled in r²SCAN and DD-RSH-CAM.", "HSE06": 0.05}, {"member": "SiC (P6_3mc)", "r²SCAN": 0.5, "HSE06": 0.64, "DD-RSH-CAM": 0.75}, {"member": "B4C (Cm)", "note": "It is (+2/0) in r²SCAN and HSE06. It isn't settled in DD-RSH-CAM.", "r²SCAN": 3.24, "HSE06": 3.4}, {"member": "C (Fd-3m)", "r²SCAN": 3.19, "HSE06": 3.28, "DD-RSH-CAM": 3.41}], "agreement": {"margin": 0.05, "all methods": {"on_each_member's_sign": {"agree": 3, "disagree": 0}, "on_each_pair's_order": {"agree": 2, "disagree": 0, "too_close_to_tell": 1}}, "r²SCAN against HSE06": {"on_each_member's_sign": {"agree": 3, "disagree": 0}, "on_each_pair's_order": {"agree": 2, "disagree": 0, "too_close_to_tell": 1}, "mean_difference": -0.13, "mean_absolute_difference_as_percent_of_the_mean_size": 5.3, "mean_absolute_difference_in_changes_between_members_as_percent_of_their_mean_size": 2.5}, "DD-RSH-CAM against HSE06": {"on_each_member's_sign": {"agree": 2, "disagree": 0}, "on_each_pair's_order": {"agree": 1, "disagree": 0}, "mean_difference": 0.12, "mean_absolute_difference_as_percent_of_the_mean_size": 6.1, "mean_absolute_difference_in_changes_between_members_as_percent_of_their_mean_size": 0.8}}}, {"quantity": "formation energy from the elements at 0 K, with the Fermi level in mid-gap, in eV", "methods_and_checks": ["The guest comes from its element at 0 K, and any atom that it replaces returns to its own, so no compound limits their chemical potentials. The Fermi level is in the middle of HSE06's gap, and each method has its own lowest charge there. The elements have r²SCAN's structures and magnetic orders in each method, but for weak moments and moves worth under 0.05 eV, and any change that r²SCAN found in a larger supercell is added in each. Unless it's noted otherwise, the r²SCAN and rev-vdW-DF2 values are VASP's, shifted by our DFT code's difference from it on single points in r²SCAN. The HSE06 value comes from the same code and supercells as its levels, with no dispersion forces. The rev-vdW-DF2 value comes from single points in VASP on r²SCAN's structures and spins, at each charge within 0.5 eV of the lowest in r²SCAN. HSE06's and rev-vdW-DF2's formation energies haven't been checked against measurements."], "members": [{"member": "SiC (F-43m)", "r²SCAN": -2.35, "HSE06": -2.05, "rev-vdW-DF2": -2.4}, {"member": "SiC (P6_3mc)", "r²SCAN": -1.33, "HSE06": -1.04, "rev-vdW-DF2": -1.38}, {"member": "B4C (Cm)", "r²SCAN": -1.56, "HSE06": -1.52, "rev-vdW-DF2": -1.67}, {"member": "C (Fd-3m)", "r²SCAN": 5.01, "HSE06": 5.31, "rev-vdW-DF2": 5.22}], "agreement": {"margin": 0.1, "all methods": {"on_each_member's_sign": {"agree": 4, "disagree": 0}, "on_each_pair's_order": {"agree": 6, "disagree": 0}}, "HSE06 against r²SCAN": {"on_each_member's_sign": {"agree": 4, "disagree": 0}, "on_each_pair's_order": {"agree": 6, "disagree": 0}, "mean_difference": 0.233, "mean_absolute_difference_as_percent_of_the_mean_size": 9.1, "mean_absolute_difference_in_changes_between_members_as_percent_of_their_mean_size": 3.5}, "rev-vdW-DF2 against r²SCAN": {"on_each_member's_sign": {"agree": 4, "disagree": 0}, "on_each_pair's_order": {"agree": 6, "disagree": 0}, "mean_difference": 0.0, "mean_absolute_difference_as_percent_of_the_mean_size": 4.1, "mean_absolute_difference_in_changes_between_members_as_percent_of_their_mean_size": 4.3}}}]}